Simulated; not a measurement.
{"property": "binding energies and charge levels of a defect pair", "host": "monoclinic HfO₂", "formula": "HfO2", "space_group": "P2_1/c", "defect": "F on a site of O next to Zr on a site of Hf", "symbol": "F_O–Zr_Hf", "method": "The defects' values and the gaps are calculated by DFT, and not measured. The main ones are the hybrid HSE06's, with PBE0's and r²SCAN's beside them where those were obtained. The program is the DFT code, a plane-wave PAW code, at 420 eV, with one mean-value k-point in each supercell. In every functional the cell is held at r²SCAN's lattice, and the host's sites and the distances between them are r²SCAN's. At each charge r²SCAN relaxed many starts in the small cell (sites, bonds made or broken, spins and random moves), and the best of those in the main cell. HSE06 then relaxed the best few at the charges that might be stable, with further starts where a carrier might settle on one atom. PBE0, whose gap is wider, relaxed HSE06's lowest states again. Charged cells have Kumagai and Oba's correction (Phys. Rev. B 89, 195205), by our own code, with the static permittivity. Band edges are the perfect crystal's in the same functional, a hybrid's from a coarse mesh plus r²SCAN's change to a fine one, and they aren't shifted to the measured gap. As a check of the size, r²SCAN's lowest structures were relaxed again in the large cell. There is no spin–orbit coupling, dispersion term or vibrational energy. Each run's spin is collinear and fixed. Open shells with no net spin were tried only on dangling bonds in a covalent crystal, or where some moments had turned over by themselves. Holes on separate anions were mostly tried only with parallel spins, so their net spin is undecided.", "known_error": "Against 60 measured levels of pairs, most of them in Si and none a deep one in an oxide, this method's HSE06 missed by 0.09 eV on average and by at most 0.42, so close levels or spins may be in the wrong order, and 14 of the 60 came out metastable or at or beyond a band's edge. Against 18 measured binding energies HSE06 missed by 0.21 eV on average and by at most 0.74, nearly always binding too strongly. Other functionals' values weren't checked against measurements. Levels in wide-gap oxides and nitrides are probably less sure, since they move with the share of exact exchange. The large cell moved about 95% of r²SCAN's levels and bindings by 0.09 eV or less, though it tends to move a layered host's further. Searching 61 defects again, with three times the random moves, found a lower state in HSE06 for 5 of them, by 0.2 to 0.5 eV, and at 7 of 183 stable charges.", "definitions": "The two parts are nearest neighbours of their kinds of site, and an interstitial lies beside its partner or on an atom beside it. A binding energy is the separate parts' energy less the pair's, so it's positive where they attract. At a fixed charge the parts share it in the cheapest way that their counted states allow, which may leave a hole (h⁺) or an electron (e⁻) to the crystal. At a given Fermi level each has its own stable charge, and electrons come and go at that level. A neutral defect is the lowest of its neutral state and its charged ones with their carriers given to the crystal, at the band's edge or self-trapped. Each charge has the lowest sites, shape and spin that were found for it, so a level may join states on unlike sites. Levels are thermodynamic. Stable charges, structures and unlabelled values are HSE06's. A level at or just beyond an edge is of a localised state, and may lie inside the real gap, above all where HSE06's is too narrow. Another functional's values are for the same charges, from its own valence band, and may lie outside its own gap. They're left out where no such state was obtained in it, or its lowest isn't counted. A state isn't counted if a carrier has over 30% of its weight spread on the far half of the atoms, so shallow, hydrogen-like levels are missing, and such a donor or acceptor shows as charged across the gap. Nor is one in which the host breaks down at an extreme charge, by joining its anions with more holes than the parts bring or by further atoms leaving their sites, though most that have a milder charge's shape do count, as do most pairs with v_O at +2. Such states weren't searched in full. A state's energy is its cell's less the perfect cell's, with its electrons exchanged at the valence band's top and no reservoir for its atoms. Its nearest atoms are in Å from its middle. An atom's moment is the spin in its share of the cell, which can be a neighbour's dangling bond's. A small v is a vacancy.", "notes_with_values_in_HSE06_unless_they_name_another_method": ["Some of these results are doubtful; see the notes after them."], "band_gap_eV": {"HSE06": 5.69, "PBE0": 6.45, "r2SCAN": 4.59}, "binding_energies": {"at_fixed_charge": [{"reaction": "F_O(+1) + Zr_Hf(0) → F_O–Zr_Hf(+1)", "binding_eV": {"HSE06": 0.02, "PBE0": 0.02, "r2SCAN": 0.02, "r2SCAN_in_the_large_cell": 0.02}}, {"reaction": "F_O(0) + Zr_Hf(0) → F_O–Zr_Hf(0)", "binding_eV": {"HSE06": 0.35, "PBE0": 0.36}}, {"reaction": "F_O(0) + Zr_Hf(-1) → F_O–Zr_Hf(-1)", "binding_eV": {"HSE06": 0.32, "PBE0": 0.32}}], "by_fermi_level_in_HSE06": [{"fermi_level": "the host's own trapped hole's", "reaction": "F_O(+1) + Zr_Hf(0) → F_O–Zr_Hf(+1)", "binding_eV": {"HSE06": 0.02}}, {"fermi_level": "mid-gap", "reaction": "F_O(+1) + Zr_Hf(0) → F_O–Zr_Hf(+1)", "binding_eV": {"HSE06": 0.02}}, {"fermi_level": "the conduction band's bottom", "reaction": "F_O(-1) + Zr_Hf(-1) → F_O–Zr_Hf(-1) + e⁻", "binding_eV": {"HSE06": 0.28}}], "between_neutral_defects_in_HSE06": {"binding_eV": {"HSE06": 0.35}, "with_their_carriers_in_the_crystal": []}, "further_apart_in_r2SCAN": {"charge": 1, "about": "Some pairings beyond nearest neighbours, on the nearest pair's kinds of site, each relaxed once at its spin, with no search. A negative energy means that it's bound more strongly.", "pairings": [{"sites_apart_Å": 3.57, "energy_above_the_nearest_pair_eV": {"r2SCAN": 0.01}}, {"sites_apart_Å": 3.73, "energy_above_the_nearest_pair_eV": {"r2SCAN": 0.01}}, {"sites_apart_Å": 3.92, "energy_above_the_nearest_pair_eV": {"r2SCAN": 0.02}}, {"sites_apart_Å": 4.28, "energy_above_the_nearest_pair_eV": {"r2SCAN": 0.01}}, {"sites_apart_Å": 4.52, "energy_above_the_nearest_pair_eV": {"r2SCAN": 0.01}}, {"sites_apart_Å": 4.77, "energy_above_the_nearest_pair_eV": {"r2SCAN": 0.01}}, {"sites_apart_Å": 4.87, "energy_above_the_nearest_pair_eV": {"r2SCAN": 0.01}}, {"sites_apart_Å": 4.98, "energy_above_the_nearest_pair_eV": {"r2SCAN": 0.02}}]}}, "stable_charges_in_HSE06": [1, 0, -1], "charge_transition_levels": [{"transition": "(+1/0)", "above_valence_band_eV": {"HSE06": 5.19, "PBE0": 5.59, "r2SCAN": 4.38, "r2SCAN_in_the_large_cell": 4.38}, "below_conduction_band_in_HSE06_eV": 0.49}, {"transition": "(0/-1)", "above_valence_band_eV": {"HSE06": 5.61, "PBE0": 6.03, "r2SCAN": 4.74, "r2SCAN_in_the_large_cell": 4.74}, "below_conduction_band_in_HSE06_eV": 0.07}], "parts_alone": {"F_O": {"stable_charges_in_HSE06": [1, 0, -1], "charge_transition_levels": [{"transition": "(+1/0)", "above_valence_band_eV": {"HSE06": 5.53, "PBE0": 5.93}, "below_conduction_band_in_HSE06_eV": 0.16}, {"transition": "(0/-1)", "above_valence_band_eV": {"HSE06": 5.65, "PBE0": 6.05}, "below_conduction_band_in_HSE06_eV": 0.04}]}, "Zr_Hf": {"stable_charges_in_HSE06": [0, -1], "charge_transition_levels": [{"transition": "(0/-1)", "above_valence_band_eV": {"HSE06": 5.58, "PBE0": 5.99, "r2SCAN": 4.71}, "below_conduction_band_in_HSE06_eV": 0.11}]}}, "states": [{"method": "HSE06", "charge": 1, "stable_for_fermi_levels_eV": [0.0, 5.19], "net_spin_μB": 0, "structure": "One F lies on a 3-fold site of O, with 2 Hf at 2.15 to 2.18 Å, 1 Zr at 2.30 Å and 6 O at 2.49 to 2.78 Å. One Zr lies on a 7-fold site of Hf, with 6 O at 2.04 to 2.22 Å and 1 F at 2.30 Å. Those two atoms are 2.30 Å apart.", "energy_eV": {"HSE06": 11291.364}, "of_which_Kumagai_Oba_correction_eV": 0.021, "nearest_atoms": ["F 0.41 -0.36 1.01", "Zr -0.41 0.36 -1.01", "O 0.77 -1.19 -1.62", "O 1.33 1.38 -0.60", "O -1.05 1.79 -2.36", "Hf 2.20 0.81 1.26", "O -1.85 -0.82 0.07", "Hf -0.90 -1.95 1.74", "O -1.53 -0.72 -2.58", "O -1.45 1.85 0.27", "O -0.07 -1.17 3.53", "O 0.89 -2.90 1.94", "O 0.90 2.20 1.97", "O 2.73 -0.71 2.65", "O 3.15 -0.79 0.04"]}, {"method": "HSE06", "charge": 0, "stable_for_fermi_levels_eV": [5.19, 5.61], "net_spin_μB": 1, "structure": "One F lies on a 3-fold site of O, with 2 Hf at 2.11 to 2.25 Å, 1 Zr at 2.22 Å and 3 O at 2.49 to 2.70 Å. One Zr lies on a 7-fold site of Hf, with 6 O at 2.12 to 2.26 Å and 1 F at 2.22 Å. Those two atoms are 2.22 Å apart. Its largest moments, in μB, are 0.52 on Zr.", "energy_eV": {"HSE06": 11296.556}, "of_which_Kumagai_Oba_correction_eV": 0, "nearest_atoms": ["F 0.70 0.76 -0.41", "Zr -0.70 -0.76 0.41", "Hf 2.42 1.93 -0.09", "O 1.15 -1.78 0.62", "O 0.14 -0.06 2.24", "O -1.30 -2.23 -1.09", "O -1.72 -2.32 1.56", "O -2.33 0.39 1.41", "Hf -0.19 1.47 -2.35", "O -1.67 0.33 -1.32", "O 1.55 2.51 -1.96", "O 1.00 -0.06 -2.97", "O 1.12 3.32 0.63", "O 2.95 0.42 1.31", "O 3.38 0.33 -1.30", "O -1.21 2.96 -1.08"], "next_state_found": {"method": "HSE06", "higher_by_eV": {"HSE06": 0.16}, "net_spin_μB": 1, "structure": "One F lies on a 3-fold site of O, with 2 Hf at 2.14 to 2.17 Å, 1 Zr at 2.34 Å and 5 O at 2.53 to 2.75 Å. One Zr lies on a 7-fold site of Hf, with 6 O at 2.07 to 2.30 Å and 1 F at 2.34 Å. Those two atoms are 2.34 Å apart. Its largest moments, in μB, are 0.46 on Zr."}}, {"method": "HSE06", "charge": -1, "stable_for_fermi_levels_eV": [5.61, 5.68], "net_spin_μB": 0, "structure": "One F lies on a 3-fold site of O, with 2 Hf at 2.16 to 2.24 Å, 1 Zr at 2.27 Å and 6 O at 2.46 to 2.79 Å. One Zr lies on a 7-fold site of Hf, with 6 O at 2.08 to 2.31 Å and 1 F at 2.27 Å. Those two atoms are 2.27 Å apart.", "energy_eV": {"HSE06": 11302.17}, "of_which_Kumagai_Oba_correction_eV": 0.149, "nearest_atoms": ["F -0.94 -0.63 -0.08", "Zr 0.94 0.63 0.08", "O 0.05 1.03 -1.75", "O -0.52 1.86 0.99", "Hf -2.17 -2.25 0.63", "O 2.66 1.53 -0.97", "O 1.96 1.50 1.84", "Hf -1.70 0.04 -2.08", "O 1.46 -1.03 1.59", "O 1.89 -1.15 -1.06", "O -3.16 -1.13 -1.02", "O -1.37 -1.49 2.45", "O -0.39 -3.20 0.83", "O -0.53 -1.52 -2.69", "O -2.74 1.53 -0.83"], "next_state_found": {"method": "HSE06", "higher_by_eV": {"HSE06": 0.1}, "net_spin_μB": 0, "structure": "One F lies on a 3-fold site of O, with 2 Hf at 2.12 to 2.15 Å, 1 Zr at 2.44 Å and 5 O at 2.52 to 2.72 Å. One Zr lies on a 7-fold site of Hf, with 6 O at 2.04 to 2.36 Å and 1 F at 2.44 Å. Those two atoms are 2.44 Å apart."}}, {"method": "HSE06", "charge": -2, "stable_for_fermi_levels_eV": null, "net_spin_μB": 1, "structure": "One F lies between the sites, with 2 Hf at 2.09 to 2.33 Å, 1 Zr at 2.33 Å and 6 O at 2.40 to 2.68 Å. One Zr lies on a 7-fold site of Hf, with 6 O at 2.06 to 2.38 Å and 1 F at 2.33 Å. A 4-fold site of O is empty, 1.43 Å from the F and 2.04 Å from the Zr. Those two atoms are 2.33 Å apart. Its largest moments, in μB, are 0.29 on Zr, 0.15 on Hf and 0.10 on Hf.", "energy_eV": {"HSE06": 11307.876}, "of_which_Kumagai_Oba_correction_eV": 0.475}, {"method": "HSE06", "charge": -3, "stable_for_fermi_levels_eV": null, "net_spin_μB": 0, "structure": "One F lies between the sites, with 2 Hf at 2.09 to 2.35 Å, 1 Zr at 2.26 Å and 6 O at 2.41 to 2.66 Å. One Zr lies on a 7-fold site of Hf, with 6 O at 2.07 to 2.43 Å and 1 F at 2.26 Å. A 4-fold site of O is empty, 1.46 Å from the F and 1.97 Å from the Zr. Those two atoms are 2.26 Å apart.", "energy_eV": {"HSE06": 11313.534}, "of_which_Kumagai_Oba_correction_eV": 0.975}, {"method": "HSE06", "charge": -4, "stable_for_fermi_levels_eV": null, "net_spin_μB": 1, "structure": "One F lies between the sites, with 2 Hf at 2.09 to 2.29 Å, 1 Zr at 2.24 Å and 5 O at 2.39 to 2.63 Å. One Zr lies on a 7-fold site of Hf, with 6 O at 2.08 to 2.41 Å and 1 F at 2.24 Å. A 4-fold site of O is empty, 1.50 Å from the F and 2.02 Å from the Zr. Those two atoms are 2.24 Å apart. Its largest moments, in μB, are 0.24 on Hf, 0.15 on Hf and 0.13 on Zr.", "energy_eV": {"HSE06": 11319.631}, "of_which_Kumagai_Oba_correction_eV": 1.638}, {"method": "HSE06", "charge": -5, "stable_for_fermi_levels_eV": null, "net_spin_μB": 0, "structure": "One F lies between the sites, with 3 Hf at 2.09 to 2.77 Å, 1 Zr at 2.23 Å and 5 O at 2.38 to 2.61 Å. One Zr lies on a 7-fold site of Hf, with 6 O at 2.09 to 2.41 Å and 1 F at 2.23 Å. A 4-fold site of O is empty, 1.51 Å from the F and 2.03 Å from the Zr. Those two atoms are 2.23 Å apart.", "energy_eV": {"HSE06": 11325.855}, "of_which_Kumagai_Oba_correction_eV": 2.443}], "search": {"charges_tried": [-5, -4, -3, -2, -1, 0, 1], "r2SCAN_relaxations_in_the_small_cell": 362, "r2SCAN_relaxations_in_the_main_cell": 35, "HSE06_relaxations": 25}, "host_crystal": {"lattice": "relaxed in r²SCAN", "primitive_cell_Å": ["5.1140 0.0000 -0.0063", "0.0000 5.1815 0.0000", "-0.8642 0.0000 5.2243"], "atoms_Å": ["Hf 0.8923 0.2168 1.5230", "Hf 3.3574 4.9648 3.6950", "Hf 3.7896 2.8075 1.0828", "Hf 0.4602 2.3740 4.1351", "O -0.1845 3.8465 2.7241", "O 4.4343 1.3350 2.4938", "O 4.0022 1.2557 5.1060", "O 0.2476 3.9258 0.1120", "O 1.6318 0.8613 3.4243", "O 2.6180 4.3202 1.7937", "O 2.1859 3.4521 4.4058", "O 2.0639 1.7294 0.8121"], "static_permittivity_in_r2SCAN_xx_yy_zz": [19.8, 18.3, 15.0], "supercells": {"small": {"atoms": 96, "nearest_image_Å": 10.6}, "main": {"atoms": 144, "nearest_image_Å": 12.4, "matrix": [[-1, 2, -1], [1, 2, 1], [2, -1, -1]], "k_point": [0.23, -0.23, -0.208]}, "large": {"atoms": 288, "nearest_image_Å": 15.9}}}, "notes_on_the_results": {"notes_with_values_in_HSE06_unless_they_name_another_method": ["As the cell gives it, F_O would also take the charge -2 within 0.3 eV of the conduction band. That isn't counted, as those electrons may be the host's own, and so may those of any level as near to that band.", "In HSE06 the host traps a hole by itself, 0.10 eV from the band's edge, so a further one that a defect holds no more than 0.05 eV deeper isn't counted."]}, "run_times": ["search of many r²SCAN relaxations, four at a time, in the small cell, 10 runs (96 atoms): 1,734 to 4,018 s each on 16 vCPUs (AMD EPYC, Intel Xeon).", "r²SCAN relaxation, in the main cell, 44 runs: 79 to 501 s each on 8 vCPUs (AMD EPYC, Intel Xeon).", "HSE06 band edges, in the primitive cell (12 atoms): 17 s on 32 vCPUs (AMD EPYC).", "r²SCAN band edges, in the primitive cell, 2 runs (12 atoms): 8 to 42 s each on 32 vCPUs (AMD EPYC).", "HSE06 relaxation, in the main cell, 26 runs: 7 to 28 s each on one H100.", "r²SCAN relaxation, in the large cell: 94 s on 32 vCPUs (AMD EPYC).", "r²SCAN relaxation, in the large cell, 5 runs: 7 to 14 s each on one H100.", "PBE0 relaxation, in the main cell, 6 runs: 6 to 16 s each on one H100.", "PBE0 band edges, in the primitive cell (12 atoms): 15 s on 32 vCPUs (AMD EPYC)."]}